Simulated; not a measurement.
{"formula": "Sr2IrIn", "space_group": "Amm2", "property": "Bader charges", "method": {"name": "r²SCAN, with Bader's analysis of the density", "program": "our DFT code", "known_error": "In our tests on over 100 crystals, our DFT code's and VASP's mean charges of an element differed by 0.01 e in the median, and by about 0.3 e at most, in perchlorates, where our DFT code's match a calculation with all the electrons."}, "notes": ["A Bader charge is not an oxidation state: in a salt it's usually smaller, and in an alloy it also counts how the atoms share the space.", "Our own script averages the atoms' charges, and gives any maximum of the density on a bond between two like atoms of a non-metal or metalloid to those atoms.", "Electrons between the atoms, as in an electride, count as an atom's unless the density has a maximum there.", "The values leave out spin–orbit coupling."], "values": {"mean_charges_e": {"Sr": 1.3, "Ir": -1.89, "In": -0.71}, "mean_basin_volumes_Å3": {"Sr": 22.3, "Ir": 41.8, "In": 36.3}}, "structure": {"cell": {"a": 4.532, "b": 4.672, "c": 11.584}, "sites": [["Sr", "2a", 0, 0, 0], ["Sr", "2b", 0.5, 0, 0.2844], ["Ir", "2a", 0, 0, 0.703], ["In", "2b", 0.5, 0, 0.5851]], "relaxed_in": "r²SCAN", "starting_structure": "a calculated one from the Alexandria database"}, "ground_state": {"method": "r²SCAN", "program": "our DFT code", "energy_above_hull_meV_per_atom": 132, "magnetic_order": "none"}, "run_times": {"this_property": ["Our DFT code, r²SCAN single point with Bader charges (4 atoms, 1,600 k-points): 54 s on 4 vCPUs (Intel Xeon)."]}}